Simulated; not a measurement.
{"material": "amorphous Ge₂₅Se₄₆S₂₉", "family": "infrared chalcogenide glasses", "design": {"base": "Se", "second": "S", "second_percent": 29, "third": "Ge", "third_percent": 25, "fourth": null, "fourth_percent": 0}, "nominal_atomic_percent": {"Ge": 25.0, "S": 29.0, "Se": 46.0}, "method": "One cell of this glass, which learned potentials quenched from the melt and DFT then relaxed. One cell's values scatter about the glass's. The melts were cooled under a load, which was chosen to bring six trial glasses near their measured densities. So fast a quench leaves more disorder than a real glass has, and the composition may really crystallise or unmix. VASP then calculated the cells in r²SCAN+rVV10 at one k-point, without spin. A cell counts as relaxed if no force is over 0.15 eV/Å. A learned potential proposes how the ions follow a strain or a field, and directions in which it slides are pinned. That can leave one cell's modulus a fifth too high. The moduli are Voigt's averages, an upper bound. Neighbours are counted within 0.4 Å of the sum of their covalent radii but not across four-membered rings, and their means are over the atoms. The mean bond length averages each kind of bond's median. The formation energy is from the elements' crystals and molecules, whose runs had their own cutoff and k-meshes, with no correction. The electrons' responses are plain r²SCAN's. The spectrum is of independent electrons on a finer mesh, with the empty bands raised by HSE06's shift. Tauc's line is fitted where α is 100,000 to 400,000 per cm. The index is at 1550 nm, from that spectrum alone. The index leaves out the defects' absorption, below the Tauc gap or under 0.25 eV in r²SCAN. A nearly gapless cell's index can be a fifth from the others'.", "check_against_measurements": {"summary": "Against measurements on chalcogenide films and glasses, this method's mean error, and its root-mean-square error in a change, were: density 3% low and 4% (32 cases, and 1 with no value); Young's modulus 14% low and 20% (32 cases); index 7% high and 11% (18 cases); dielectric constant κ 4% high and 24% (8 cases, and 2 with no value); Tauc gap 22% low and 29% (27 cases). Over amorphous materials of all sorts, they were 1% high and 2% for 50 bond lengths, and 1% high and 13% for 53 coordination numbers. Between like materials the Tauc gap did no better than predicting no change. There were too few cases to judge dielectric constant κ. No formation energy or thermal conductivity was compared.", "properties": {"density": {"bar": "met", "least_change_taken_as_resolved": "10%"}, "Young's modulus": {"bar": "missed, with an error in a change of 20%, against a bar of 13% and 44% for predicting no change", "least_change_taken_as_resolved": "22%"}, "refractive index": {"bar": "missed, with an error in a change of 11%, against a bar of 3.5% and 22% for predicting no change", "least_change_taken_as_resolved": "13%"}, "mean bond length": {"bar": "missed, with an error in a change of 2.7% among films, against a bar of 2% and 22% for predicting no change", "least_change_taken_as_resolved": "4%"}, "mean coordination number": {"bar": "missed, with an error in a change of 13% (15% among films), against a bar of 10% and 69% for predicting no change", "least_change_taken_as_resolved": "17%"}}, "failed": {"Tauc gap, between like materials": "an error in a change of 29%, against a bar of 9% and 24% for predicting no change"}}, "atoms_in_the_cell": {"Ge": 25, "S": 29, "Se": 46}, "density_g_per_cm3": 3.619, "youngs_modulus_gpa": 13.857, "mean_coordination": 2.5, "mean_bond_length_angstrom": 2.307, "formation_energy_ev_per_atom": -0.176, "static_dielectric_constant": 6.856, "refractive_index": 2.296, "tauc_gap_ev": 1.983, "bulk_modulus_gpa": 10.599, "shear_modulus_gpa": 5.404, "electronic_dielectric_constant": 5.305, "hse06_gap_between_levels_at_gamma_ev": 2.064, "failures": [], "structure_from_the_learned_potential": {"cubic_cell_side_angstrom": 14.172, "positions_angstrom": {"Ge": [[1.63, 2.517, 2.68], [2.122, 12.912, 7.251], [7.2, 7.684, 3.413], [4.607, 11.437, 14.015], [13.779, 1.409, 10.455], [2.425, 9.866, 9.139], [3.914, 7.133, 3.739], [12.967, 7.53, 1.156], [0.561, 7.106, 4.006], [13.807, 10.48, 7.423], [3.352, 4.283, 11.635], [13.266, 9.035, 10.535], [12.192, 4.087, 8.776], [7.015, 13.749, 13.315], [7.78, 14.15, 3.453], [5.175, 9.487, 11.033], [1.939, 9.092, 1.518], [1.083, 13.571, 3.982], [9.21, 13.892, 6.476], [5.798, 3.829, 9.31], [2.321, 3.708, 0.112], [2.88, 1.735, 9.358], [11.242, 7.621, 4.212], [8.796, 3.2, 7.371], [9.797, 6.139, 1.521]], "S": [[1.363, 9.072, 7.356], [13.891, 12.244, 2.787], [3.642, 2.508, 12.955], [0.665, 2.938, 4.63], [2.194, 5.555, 13.06], [8.531, 7.972, 1.637], [13.513, 12.662, 12.466], [1.086, 9.231, 3.562], [0.092, 12.567, 8.08], [2.192, 12.07, 5.192], [1.626, 0.474, 10.738], [13.298, 3.197, 11.765], [6.206, 13.757, 4.988], [8.008, 4.168, 9.235], [14.112, 5.951, 2.236], [8.738, 1.117, 8.14], [12.21, 9.63, 8.677], [3.218, 3.962, 2.129], [9.716, 7.652, 9.363], [3.838, 8.247, 9.727], [10.554, 5.586, 3.525], [9.64, 0.662, 4.508], [5.13, 13.587, 0.285], [12.708, 10.429, 5.47], [3.482, 7.521, 1.572], [11.047, 12.906, 7.182], [11.521, 9.354, 11.959], [7.571, 1.593, 12.461], [11.468, 6.33, 0.02]], "Se": [[13.684, 1.02, 4.808], [0.293, 8.765, 13.983], [5.59, 2.798, 6.047], [4.543, 8.946, 5.107], [12.023, 12.499, 5.19], [7.449, 12.329, 6.151], [9.186, 12.957, 10.803], [3.788, 11.711, 8.416], [8.988, 13.076, 0.327], [5.198, 1.576, 9.874], [2.709, 11.339, 1.25], [9.743, 8.833, 5.613], [13.633, 5.995, 8.576], [9.273, 2.55, 1.447], [10.374, 7.513, 11.498], [0.307, 2.625, 0.712], [8.119, 12.1, 2.262], [7.655, 3.621, 5.354], [7.1, 1.776, 2.075], [5.409, 5.304, 11.122], [8.037, 7.248, 5.568], [2.814, 0.491, 2.859], [2.613, 1.048, 7.083], [4.058, 11.515, 11.699], [12.328, 13.721, 10.888], [7.547, 7.662, 9.25], [2.332, 5.967, 5.058], [12.619, 13.713, 1.673], [13.271, 2.03, 8.246], [11.798, 9.097, 2.462], [12.14, 12.241, 14.097], [10.801, 4.358, 6.88], [8.529, 4.479, 0.383], [6.508, 10.027, 14.171], [4.734, 4.56, 7.311], [13.064, 7.156, 5.652], [2.097, 3.951, 9.653], [14.069, 6.765, 10.732], [0.991, 10.436, 10.961], [6.872, 12.766, 11.112], [5.984, 9.739, 3.445], [11.314, 3.754, 10.972], [5.511, 8.241, 13.015], [9.601, 0.863, 12.038], [7.153, 9.947, 9.81], [5.791, 5.788, 3.228]]}}, "structure_relaxed_by_dft": {"cubic_cell_side_angstrom": 14.304, "positions_angstrom": {"Ge": [[1.734, 2.528, 2.668], [2.13, 13.039, 7.288], [7.27, 7.786, 3.553], [4.586, 11.488, 14.085], [13.943, 1.374, 10.523], [2.486, 9.983, 9.175], [3.922, 7.255, 3.698], [13.032, 7.562, 1.18], [0.563, 7.204, 3.996], [13.963, 10.573, 7.45], [3.365, 4.305, 11.677], [13.441, 9.119, 10.582], [12.342, 4.114, 8.902], [7.074, 13.83, 13.498], [7.764, 14.287, 3.593], [5.258, 9.573, 11.094], [1.896, 9.164, 1.447], [1.116, 13.705, 3.986], [9.288, 14.029, 6.593], [5.815, 3.841, 9.362], [2.38, 3.743, 0.069], [2.901, 1.736, 9.397], [11.365, 7.719, 4.276], [8.872, 3.235, 7.465], [9.846, 6.211, 1.648]], "S": [[1.401, 9.161, 7.404], [14.016, 12.4, 2.793], [3.656, 2.526, 13.001], [0.797, 2.945, 4.645], [2.222, 5.584, 13.121], [8.622, 8.084, 1.774], [13.544, 12.695, 12.487], [1.081, 9.328, 3.515], [0.113, 12.652, 8.156], [2.186, 12.185, 5.227], [1.671, 0.428, 10.754], [13.525, 3.153, 11.877], [6.23, 13.883, 5.185], [8.021, 4.22, 9.307], [14.223, 6.003, 2.253], [8.833, 1.155, 8.251], [12.366, 9.724, 8.727], [3.339, 3.957, 2.077], [9.84, 7.69, 9.417], [3.945, 8.38, 9.702], [10.671, 5.669, 3.637], [9.668, 0.66, 4.604], [5.16, 13.61, 0.3], [12.809, 10.58, 5.513], [3.496, 7.626, 1.521], [11.167, 13.052, 7.268], [11.663, 9.378, 11.999], [7.566, 1.582, 12.673], [11.484, 6.372, 0.093]], "Se": [[13.899, 1.069, 4.806], [0.197, 8.781, 14.083], [5.711, 2.819, 6.11], [4.488, 9.065, 5.1], [12.156, 12.66, 5.285], [7.512, 12.46, 6.304], [9.297, 13.18, 10.905], [3.818, 11.838, 8.424], [9.032, 13.257, 0.456], [5.218, 1.585, 9.953], [2.578, 11.419, 1.066], [9.857, 8.949, 5.65], [13.743, 6.05, 8.618], [9.251, 2.579, 1.617], [10.647, 7.484, 11.487], [0.374, 2.658, 0.727], [8.121, 12.257, 2.37], [7.768, 3.703, 5.437], [7.066, 1.8, 2.227], [5.411, 5.344, 11.161], [8.165, 7.345, 5.694], [2.86, 0.462, 2.842], [2.637, 1.045, 7.116], [4.154, 11.609, 11.735], [12.458, 13.836, 10.924], [7.662, 7.689, 9.45], [2.35, 6.048, 5.008], [12.811, 13.914, 1.659], [13.425, 2.061, 8.321], [11.944, 9.17, 2.505], [12.171, 12.536, 14.194], [10.876, 4.445, 7.061], [8.537, 4.528, 0.57], [6.395, 9.979, 0.031], [4.75, 4.558, 7.356], [13.226, 7.273, 5.685], [2.097, 3.949, 9.692], [14.261, 6.851, 10.749], [1.066, 10.477, 11.039], [7.005, 12.854, 11.285], [6.093, 9.868, 3.606], [11.541, 3.735, 11.117], [5.404, 8.273, 13.069], [9.603, 0.929, 12.244], [7.339, 10.001, 10.041], [5.827, 5.912, 3.292]]}}, "run_times": ["melt and quench on a learned NEP in LAMMPS, and an anneal on PET-MAD-S 1.6, 6 runs (100 atoms): 1,004 to 1,034 s each on 4 vCPUs (AMD EPYC).", "r²SCAN+rVV10 relaxation in VASP, 6 runs (100 atoms): 266 to 2,610 s each on 16 vCPUs (AMD EPYC, Intel Xeon).", "r²SCAN response to a field in VASP, 4 runs (100 atoms): 1,356 to 3,046 s each on 16 vCPUs (AMD EPYC, Intel Xeon).", "r²SCAN+rVV10 force constants in VASP, 4 runs (100 atoms): 561 to 1,032 s each on 16 vCPUs (AMD EPYC, Intel Xeon).", "r²SCAN+rVV10 elastic constants in VASP, 6 runs (100 atoms): 848 to 1,541 s each on 16 vCPUs (AMD EPYC, Intel Xeon).", "HSE06 levels in VASP, 4 runs (100 atoms): 138 to 234 s each on 16 vCPUs (AMD EPYC, Intel Xeon).", "r²SCAN optical spectrum in VASP, 4 runs (100 atoms): 399 to 1,259 s each on 16 vCPUs (AMD EPYC, Intel Xeon)."]}